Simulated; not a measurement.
{"formula": "TaNb6Ir", "space_group": "Cmmm", "property": "Mössbauer parameters", "of": {"nucleus": "193Ir"}, "method": {"name": "r²SCAN", "program": "dft", "known_error": "These runs use's own PAW data, which differ from the ground state's."}, "notes": ["Spin–orbit coupling is left out, which can move the gradients at and beside Ta and Ir. In our tests it moved some heavy elements' by next to nothing, and Bi's in Bi₂Se₃ by over half."], "values": {"sites": {"Ir": {"isomer_shift_mm_per_s": 1.47, "quadrupole_splitting_mm_per_s": -0.15, "Vzz_1e21_V_per_m2": -0.87, "asymmetry": 0.7, "Vzz_axis": "along b"}}}, "structure": {"cell": {"a": 6.551, "b": 9.199, "c": 4.602}, "sites": [["Ta", "2a", 0, 0, 0], ["Nb", "4e", 0.25, 0.25, 0], ["Nb", "4h", 0.2527, 0, 0.5], ["Nb", "4j", 0, 0.2483, 0.5], ["Ir", "2b", 0.5, 0, 0]], "relaxed_in": "r²SCAN", "starting_structure": "a calculated one from the Alexandria database"}, "ground_state": {"method": "r²SCAN", "program": "dft", "energy_above_hull_meV_per_atom": 29, "magnetic_order": "none"}, "notes_on_the_results": {"notes": ["The parameters are for atoms at rest. Velocities are for the γ ray of 73 keV. The splitting has the sign of eQVzz, for the ground level's tabulated quadrupole moment Q of +751 mb (Stone, IAEA, INDC(NDS)-0833, 2021).", "At Ir, a coarser mesh of k-points changes the quadrupole splitting by 0.02 mm/s.", "By Löwdin's projections in the DFT code, Ir's d orbitals hold 7.80 electrons, and dxy + dx²−y² − (dxz + dyz)/2 − dz² is −0.02, with z along the axis of Vzz. These counts move charge from anions to cations, so they compare only between sites with like neighbours, and to about 0.03 electron. A positive imbalance makes Vzz more positive, but uneven p orbitals, which aren't counted, often outweigh it.", "The isomer shift is against Ir metal, from the density at the nucleus by a straight line that is fitted to the measured shifts of 7 sites. So few sites make the known error itself unsure, and five of them are complex ions, which we calculated in salts of our own choice."]}, "run_times": {"this_property": ["r²SCAN single point with electric field gradients (8 atoms, 2,808 k-points): 99 s on 4 vCPUs (Intel Xeon).", "r²SCAN single point with electric field gradients on a coarser k-mesh as a check (8 atoms, 1,408 k-points): 78 s on 4 vCPUs (Intel Xeon).", "r²SCAN single point (8 atoms, 648 k-points): 25 s on 4 vCPUs (AMD EPYC).", "Together these used 13 vCPU-minutes."]}}